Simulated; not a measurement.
{"formula": "Ca2TeI2", "space_group": "R-3m", "property": "refractive index and optical absorption", "method": {"name": "r²SCAN+rVV10 by independent particles, moved to HSE06's gap, without excitons, local fields, phonons or spin–orbit coupling", "program": "dft", "known_error": "In our tests on 54 crystals with direct gaps over 1.2 eV, it missed the refractive index measured below the gap by 3% on average, while Abbe numbers were about a quarter too high, and absorption near the edge was often only half the measured."}, "notes": ["Local fields would lower the index and the absorption most for light polarised perpendicular to its layers. In our tests on four layered semiconductors, that index less the one within the layers was 0.2 to 0.6 too high, so a large birefringence may be half the real one, and a small one many times too small or of the wrong sign. If p, d or f levels of Te and I form a band edge, spin–orbit coupling mixes them, which can shrink the spread between polarisations.", "The onsets share the error of HSE06's gap. In our tests on 150 semiconductors to which it gave 1 to 4 eV, HSE06 missed the measured gap by 0.3 eV on average, and was up to about 1 eV too narrow in ionic ones.", "Coordinates of k are in the reciprocal axes of the conventional cell.", "The remaining notes are on the crystal's structure and ground state.", "The gap in r²SCAN+rVV10 is typically 20 to 30% too narrow, by our tests.", "With spin–orbit coupling a gap in r²SCAN+rVV10 is usually too narrow, so it needn't be nearer the real one than the gap without."], "caution": "Some of these results are doubtful; see the notes after them.", "values": {"refractive_index_at_long_wavelengths": 2.11, "electronic_permittivity": 4.44, "refractive_index_at_589_nm": 2.2, "refractive_index_at_589_nm_by_polarisation": {"across c": 2.21, "along c": 2.18}, "birefringence_at_long_wavelengths": 0.023, "birefringence_at_589_nm": 0.032, "abbe_number": 16, "onset_of_direct_absorption_at_1_per_μm_eV": 4.2, "onset_above_band_gap_eV": 0.78, "onset_of_direct_absorption_at_10_per_μm_eV": 4.2, "direct_absorption_at_589_nm_per_μm": 0, "efficiency_of_an_ideal_solar_cell_0.5_μm_thick_by_direct_absorption_percent": 0.0}, "structure": {"cell": {"a": 4.477, "c": 31.881}, "sites": [["Ca", "6c", 0, 0, 0.3912], ["Te", "3a", 0, 0, 0], ["I", "6c", 0, 0, 0.2203]], "relaxed_in": "r²SCAN+rVV10", "starting_structure": "a calculated one, made by putting other elements into a structure from the Materials Project or the Crystallography Open Database and relaxing it with the learned potential PET-OMat"}, "ground_state": {"method": "r²SCAN+rVV10", "program": "dft", "energy_above_hull_meV_per_atom": 1, "magnetic_order": "none"}, "notes_on_the_results": {"notes": ["Every transition is moved up by 0.53 eV, which makes the least direct gap 4.20 eV, as in HSE06. The band gap in HSE06 is 3.42 eV, and without phonons nothing is absorbed between the two.", "The transition across r²SCAN+rVV10's least direct gap, at the zone-boundary point k = (0, 0.5, 1), is allowed: its Kane energy 2|p|²/m is 2.25 eV, as a mean over polarisations (3.4 across c and 0.00 along c).", "Some polarisation reaches 1 per μm at 4.20 eV, and at 4.34 eV all of them do, a spread of 0.15 eV. By axis, it is first reached at 4.20 eV across c and 4.34 eV along c.", "Up to 11 eV, the mean ε₂, smoothed by 0.1 eV, has peaks of 4.8 at 4.6 eV and 9.1 at 6.5 eV.", "Spin–orbit coupling, which is left out, narrows the least direct gap by 0.13 eV, and may move the onsets by as much."]}, "run_times": {"this_property": ["HSE06 single point with band energies (5 atoms, 50 k-points, bands at 2 k-points): 16 s on 16 vCPUs (AMD EPYC).", "r²SCAN+rVV10 single point with independent-particle optics (5 atoms, 100 k-points, 77 bands, k·p interpolation between the k-points): 49 s on 4 vCPUs (AMD EPYC).", "r²SCAN+rVV10 single point with independent-particle optics (5 atoms, 100 k-points, 1 k-point for the optics, 26 empty bands): 19 s on 4 vCPUs (AMD EPYC).", "Together these used 8.8 vCPU-minutes."]}}